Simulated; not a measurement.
{"formula": "K2Zn(NH2)4", "space_group": "P-1", "property": "band gap", "method": {"name": "HSE06, without phonons or spin–orbit coupling, but for the values that name the coupling", "program": "dft", "known_error": "In our tests on 150 semiconductors to which it gave 1 to 4 eV, HSE06 missed the measured gap by 0.3 eV on average, and was up to about 1 eV too narrow in ionic ones."}, "values": {"band_gap_eV": 3.53, "gap_type": "direct", "valence_top_at": "Γ", "conduction_bottom_at": "Γ", "least_direct_gap_eV": 3.53, "band_gap_with_spin_orbit_eV": 3.53}, "structure": {"cell": {"a": 6.688, "b": 7.427, "c": 7.888, "alpha": 72.67, "beta": 84.77, "gamma": 63.98}, "sites": [["K", "2i", 0.2036, 0.0639, 0.3203], ["K", "2i", 0.2499, 0.0026, 0.8654], ["Zn", "2i", 0.2845, 0.6003, 0.2306], ["N", "2i", 0.0744, 0.7262, 0.415], ["N", "2i", 0.0986, 0.694, 0.0024], ["N", "2i", 0.4601, 0.2812, 0.3323], ["N", "2i", 0.5039, 0.7343, 0.1812], ["H", "2i", 0.0311, 0.344, 0.5549], ["H", "2i", -0.0027, 0.6196, 0.0349], ["H", "2i", 0.1784, 0.6537, 0.5262], ["H", "2i", 0.2086, 0.6141, 0.9226], ["H", "2i", 0.3886, 0.3484, 0.7098], ["H", "2i", 0.3843, 0.7308, 0.6517], ["H", "2i", 0.4115, 0.2531, 0.4604], ["H", "2i", 0.3995, 0.317, 0.9179]], "relaxed_in": "r²SCAN", "starting_structure": "a calculated one from the Materials Project"}, "ground_state": {"method": "r²SCAN", "program": "dft", "energy_above_hull_meV_per_atom": 0, "band_gap_eV": 2.54, "magnetic_order": "none"}, "notes_on_the_results": {"notes": ["Spin–orbit coupling doesn't change the gap in r²SCAN on this structure, and so is taken not to change HSE06's."]}, "run_times": {"this_property": ["HSE06 single point with band energies (30 atoms, 36 k-points, bands at 6 k-points): 21 s on 16 vCPUs (AMD EPYC).", "r²SCAN+SOC single point with band energies (30 atoms, 36 k-points, with a search for the band edges over many further k-points): 17 s on 16 vCPUs (AMD EPYC).", "Together these used 10 vCPU-minutes.", "Of these, the runs added for a study of the band edges with spin–orbit coupling (methods run: r²SCAN+SOC) used 4.5 vCPU-minutes.", "A calculation may also rest on runs that weren't added for it."]}}